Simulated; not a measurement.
{"step": "Ti(CH3CH(CH2)O)* → Ti* + CH3CH(CH2)O*", "face": "Ti₅Si₃(0001)", "about": "Part of a network of reactions for the thermal atomic layer deposition of Ti5Si3 on itself. The slab was cut from the crystal at rev-vdW-DF2's lattice (a = 7.444, c = 5.105 Å), and is 7.7 Å thick, with its lowest 53% of atoms held and Si and Ti outermost. In rev-vdW-DF2 it had the lowest surface energy of 13 endings of 3 low-index faces that aren't polar, each in its smallest cell, at chemical potentials midway between those of the film's equilibria with its two neighbouring solids. It's a magnet in rev-vdW-DF2, with up to 0.3 μB on an atom, and the learned potentials that proposed its structures take no spin. In rev-vdW-DF2's tests of this slab with Cl, CO and an adatom, a finer k-mesh than the energies' moved an energy of adsorption by up to 0.005 eV (0.2%), and more held layers by 0.08 eV (3.8%), where the percentages are of those energies' mean size. The moments lie in the slab's held underside, and the calculated crystal has none. They vary by a few μB a cell with the method and the k-mesh, at little cost in energy. r²SCAN+rVV10 would make the clean slab a stronger magnet, and 10 meV an atom lower than without spin, but that state isn't used.", "method": "Plane-wave PAW DFT in our DFT code. rev-vdW-DF2 made the structures and vibrations, from starts that learned potentials proposed, and r²SCAN+rVV10, optB88-vdW and RPBE are single points on those structures. optB88-vdW is close kin to rev-vdW-DF2, so their agreement shows little, and RPBE has no dispersion, so it binds large fragments too weakly. A star marks what is adsorbed. Each fragment is alone in its cell on a clean face, where a film that grows is crowded and rough. Energies are electronic, with no zero-point energy unless they say so. The slab is Ti54Si36, with its lowest 48 atoms held, in a cell of 1.44 nm² by 25 Å, with a dipole correction. Its k-mesh is 2×2 shifted for structures and 3×3 shifted for energies, which are extrapolated from a Gaussian smearing of 0.2 eV. Each energy had a search for lower electronic states. rev-vdW-DF2's also tested for a magnet, and the other methods have spin only where it found one. Wavenumbers are with the slab held still, so by the reduced mass the stretch of a bond to one of its atoms is too low, by up to about half where that atom is much the lighter. Reactants and products are each at their lowest found, and apart, from runs that aren't among those timed here. Atoms count as bonded within 1.22 times the sum of their covalent radii plus 0.1 Å, and hollows of different stacking aren't told apart.", "search": "The learned potential PET-MAD began 18 scans and 40 guesses with the bonds half made, and refined the lowest, which it also tried at 24 other places. Another learned potential climbed from 32 copies of the lowest tops. DFT tried 3 of the lowest paths, and a lower one may exist. Moves between sites and conformers are taken to be faster than the step. One calculator jumped between all these structures, which is the likely cause of any warning on its trajectory's energy.", "known_errors": ["Against 15 barriers of small molecules on Ru, Rh, Ir and NiAl, derived from measurements (three are those of functionals that match molecular beams, one of them RPBE), the mean absolute error was 0.41 eV (46% of the mean size) in rev-vdW-DF2, 0.50 (55%) in r²SCAN+rVV10, 0.35 (39%) in optB88-vdW and 0.16 (18%) in RPBE. On average rev-vdW-DF2 put the 7 from the gas 0.56 eV (77%) too low, the 5 splittings on the surface 0.29 eV (31%) too low and the 3 recombinations 0.28 eV (22%) too high. In rev-vdW-DF2, 29 differences between them of over 0.2 eV (0.87 on average) were 58% off, and 86% had the right sign. So rev-vdW-DF2 missed our pass mark (0.2 eV and 25%, with differences under 50% off and 85% right in sign). RPBE met it. Trends between faces are barely tested. No measured case had a halogen, a precursor or a large ligand, or was on Mo or a silicide.", "In all 26 whole reactions that were checked against tabulated enthalpies (of metal halides, carbonyls and RuO₄), all four methods put the way from the gaseous precursor to the film too far uphill, by a mean 1.6 to 1.9 eV a molecule (47% to 57% of the mean size). Their spread doesn't show this error, and how it's shared among the steps is unknown.", "A random 162 steps were searched again on PET-MAD alone, about three times as hard and from another seed. In rev-vdW-DF2 its top was over 0.1 eV lower (about 14% of a typical barrier) in 24, and that much higher in 11. Only 10 of the lower ones were converged saddles that lead to the products, and those were at most 0.5 eV lower.", "As a test of the program alone, VASP made r²SCAN+rVV10 single points on the same structures for 1099 steps of smaller fragments without spin. Its barriers differed from our DFT code's by a mean 0.004 eV (0.6% of their mean size), and by at most 0.03."], "outcome": "The top is a saddle that was converged on DFT's forces, with a negative curvature along its mode. DFT relaxations from its two sides gave the structures before and after it. Those could stop at 0.05 eV/Å, so either may be a shelf and no true minimum.", "top_above_the_reactants_eV": {"rev-vdW-DF2": 1.36, "r²SCAN+rVV10": 1.45, "optB88-vdW": 1.37, "RPBE": 1.26, "range": "0.19 eV, 14% of their mean size (0.09 eV without RPBE)"}, "reaction_energy_eV": {"rev-vdW-DF2": 0.41, "r²SCAN+rVV10": 0.46, "optB88-vdW": 0.43, "RPBE": 0.53, "range": "0.12 eV, 26% of their mean size (0.05 eV without RPBE)", "signs": "agree"}, "rates": {"about": "By transition-state theory, at kT/h over the highest in free energy of the top and the two sides, with no tunnelling, diffusion or count of equivalent paths. Where two fragments meet, a constant is per site, and is to be multiplied by both coverages. The adsorbate's atoms vibrate harmonically on a rigid slab, with imaginary modes and those under 50 cm⁻¹ raised to that, which understates the entropy of what is loosely bound.", "°C": [200, 300, 400], "forward": {"rev-vdW-DF2_zero_point_change_to_the_top_eV": -0.03, "rev-vdW-DF2_prefactor_over_the_top_at_300_°C_per_s": "4.9e+12", "log10_rate_constant_per_s": {"rev-vdW-DF2": [-1.5, 1.0, 2.7], "r²SCAN+rVV10": [-2.5, 0.2, 2.1], "optB88-vdW": [-1.6, 0.9, 2.7], "RPBE": [-0.4, 1.9, 3.5], "range": [2.1, 1.7, 1.4], "range_without_RPBE": [1.0, 0.8, 0.6]}}, "backward": {"rev-vdW-DF2_zero_point_change_to_the_top_eV": -0.04, "rev-vdW-DF2_prefactor_over_the_top_at_300_°C_per_s": "4.5e+12", "log10_rate_constant_per_s": {"rev-vdW-DF2": [3.0, 4.7, 5.9], "r²SCAN+rVV10": [2.5, 4.3, 5.6], "optB88-vdW": [3.1, 4.8, 6.0], "RPBE": [5.3, 6.6, 7.5], "range": [2.8, 2.3, 1.9], "range_without_RPBE": [0.6, 0.5, 0.4]}}}, "in_rev-vdW-DF2": {"apart": {"Ti(CH3CH(CH2)O)*": "Ti to 3 Si and 4 Ti; C to 3 Ti; H to 1 Ti; C to 1 Ti; O to 1 Ti", "Ti*": "Ti to 3 Si and 4 Ti", "CH3CH(CH2)O*": "C to 1 Si and 1 Ti; C to 1 Ti; O to 3 Ti"}, "along_the_path": {"before": {"eV_against_the_top_on_the_structures_mesh": -1.34, "parting_Ti1–O11_Å": 2.01, "bonded": "Ti to 3 Si and 4 Ti; C to 3 Ti; H to 1 Ti; C to 1 Ti; O to 1 Ti"}, "top": {"eV_against_the_top_on_the_structures_mesh": 0.0, "parting_Ti1–O11_Å": 3.41, "bonded": "Ti to 3 Si and 4 Ti; C to 2 Ti; O to 1 Ti"}, "after": {"eV_against_the_top_on_the_structures_mesh": 0.0, "parting_Ti1–O11_Å": 3.52, "bonded": "Ti to 3 Si and 4 Ti; C to 2 Ti; C to 1 Ti; H to 1 Ti; O to 1 Ti"}}, "at_the_top": {"bonds_to_the_slab_Å": {"Ti1–Ti(s)": [2.48, 2.95, 3.15, 3.21], "Ti1–Si(s)": [2.57, 2.58, 2.59], "C2–Ti(s)": [2.32, 2.36], "O11–Ti(s)": [1.85]}, "own_bonds_Å": {"C2–C5": 1.52, "C5–H6": 1.15, "C5–C7": 1.53, "C5–O11": 1.41}, "bader_charge_e": -0.24, "bader_charges_e": {"Ti1": 0.88, "C2": -0.49, "C5": 0.52, "C7": 0.03, "O11": -1.11}, "work_function_eV": {"clean": 4.54, "with_it": 3.93}, "d_band_centre_of_the_bonded_atoms_when_clean_eV": 0.99, "moment_of_the_cell_μB": {"clean": 2.07, "with_it": 3.93}, "largest_move_of_a_slab_atom_Å": 0.34, "wavenumbers_cm-1": "47i 104 158 169 171 177 203 230 248 295 417 498 550 624 835 930 953 1023 1097 1125 1142 1233 1327 1340 1348 1430 1439 2434 2753 2919 2944 3017 3026", "structure_Å": "Ti1 0.00 0.00 1.20; C2 -2.12 4.59 1.65; H3 -1.05 4.40 1.93; H4 -2.39 5.55 2.13; C5 -2.96 3.48 2.28; H6 -4.03 3.60 1.90; C7 -3.06 3.54 3.80; H8 -3.71 2.73 4.17; H9 -3.48 4.50 4.13; H10 -2.06 3.42 4.24; O11 -2.51 2.22 1.85; Ti(s) 0.04 -0.07 -1.28; Ti(s) -2.14 1.71 0.11; Ti(s) 2.67 0.91 -0.19; Ti(s) -0.48 -2.84 -0.21; Si(s) -2.11 -0.92 0.03; Si(s) 0.39 2.24 -0.04; Si(s) 1.81 -1.47 0.12; Ti(s) -3.62 4.62 -0.11; Ti(s) -0.68 4.61 -0.22"}}, "doubts": ["Some of these results are doubtful; see the notes after them."], "notes_on_the_results": {"doubts": ["Ti(CH3CH(CH2)O)* has no spin in r²SCAN+rVV10, which would make the slab a stronger magnet. Its energy includes rev-vdW-DF2's change with spin less the clean slab's, of -0.09 eV.", "Ti* has no spin in r²SCAN+rVV10, which would make the slab a stronger magnet. Its energy includes rev-vdW-DF2's change with spin less the clean slab's, of -0.09 eV.", "CH3CH(CH2)O* has no spin in r²SCAN+rVV10, which would make the slab a stronger magnet. Its energy includes rev-vdW-DF2's change with spin less the clean slab's, of -0.02 eV.", "CH3CH(CH2)O* had the program's warning on its electronic state: unconfirmed state.", "The top has no spin in r²SCAN+rVV10, which would make the slab a stronger magnet. Its energy includes rev-vdW-DF2's change with spin less the clean slab's, of -0.05 eV."]}, "run_times": ["a search for a fragment's poses with the learned potential PET-MAD (101 atoms): 989 s on 16 vCPUs (AMD EPYC).", "a search for a step's saddles with the learned potential PET-MAD (101 atoms): 2,319 s on 16 vCPUs (Intel Xeon).", "rev-vdW-DF2 search for a saddle and its ends in our DFT code, with the learned potential PET-MAD choosing the steps (101 atoms): 7,245 s on 16 vCPUs (Intel Xeon).", "rev-vdW-DF2 relaxation of a slab in our DFT code (90 atoms): 360 s on 16 vCPUs (AMD EPYC).", "rev-vdW-DF2 single point on a slab in our DFT code, with a search for lower electronic states, 4 runs (90 to 101 atoms): 38 to 9,352 s each on 16 vCPUs (AMD EPYC, Intel Xeon).", "r²SCAN+rVV10 single point on a slab in our DFT code, with a search for lower electronic states, 2 runs (90 to 101 atoms): 240 to 334 s each on 16 vCPUs (AMD EPYC, Intel Xeon).", "optB88-vdW single point on a slab in our DFT code, with a search for lower electronic states (90 atoms): 889 s on 16 vCPUs (AMD EPYC).", "RPBE single point on a slab in our DFT code, with a search for lower electronic states (90 atoms): 1,175 s on 16 vCPUs (AMD EPYC).", "searches for saddles and their ends with a learned potential, and not DFT (101 atoms): 28 s on one shared H100.", "rev-vdW-DF2 single point on a slab in our DFT code, with a search for lower electronic states (101 atoms): 636 s on 32 vCPUs (AMD EPYC).", "optB88-vdW single point on a slab in our DFT code, with a search for lower electronic states (101 atoms): 380 s on 32 vCPUs (AMD EPYC).", "RPBE single point on a slab in our DFT code, with a search for lower electronic states (101 atoms): 566 s on 32 vCPUs (Intel Xeon).", "rev-vdW-DF2 force constants of an adsorbate by finite differences in our DFT code, 2 runs (101 atoms): 1,168 to 2,442 s each on 16 vCPUs (AMD EPYC, Intel Xeon)."]}